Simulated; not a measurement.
{"formula": "ScNiCu", "space_group": "Cmcm", "property": "electron–phonon coupling and superconductivity", "method": {"name": "Harmonic phonons and their coupling to the electrons by linear response in r²SCAN, without spin–orbit coupling, and then the isotropic Eliashberg equations, with an assumed μ* of 0.13, the conventional value (arXiv:cond-mat/9604124), which we take at the phonons' root mean square energy", "program": "dft", "known_error": "In our tests on 39 superconductors it gave 0.3 to 5.5 times the measured transition temperature, and typically 1.3 times, on 20 its λ was typically 1.5 times the value inferred from experiment, and a few metals that hardly superconduct, or don't, got transitions of up to 12 K."}, "notes": ["The mesh of phonons stands for a supercell 12 Å wide. The electrons' smearing of 0.4 eV, with which the phonons were calculated, can hide a weak charge-density wave. For the sums over the Fermi surface, the phonons and their coupling were interpolated onto a much denser mesh.", "A transition temperature of zero means that none was found down to 0.1 K."], "caution": "Some of these results are doubtful; see the notes after them.", "structure": {"cell": {"a": 3.939, "b": 8.754, "c": 5.051}, "sites": [["Sc", "4c", 0, 0.2937, 0.25], ["Ni", "4c", 0, 0.5885, 0.25], ["Cu", "4a", 0, 0, 0]], "relaxed_in": "r²SCAN", "starting_structure": "a calculated one from the Alexandria database"}, "values": {"electron_phonon_coupling_lambda": 0.33, "lambda_by_the_element_that_moves": {"Sc": 0.1, "Ni": 0.12, "Cu": 0.11}, "three_lowest_branches_share_of_lambda_percent": 32, "most_strongly_coupled_share_of_the_zone_that_gives_half_of_lambda_percent": 43, "superconducting_temperature_K": 0.0, "superconducting_temperature_at_other_mu_star_K": {"0.10": 0.21, "0.16": 0}, "superconducting_temperature_anisotropic_K": 0.0, "sommerfeld_coefficient_with_phonon_enhancement_mJ_per_K2_per_mol_of_formula_units": 6.5, "states_of_both_spins_at_fermi_level_per_eV_per_atom": 0.69, "plasma_energy_eV": 4.3, "root_mean_square_fermi_speed_1e6_m_per_s": 0.39, "coupling_weighted_logarithmic_mean_phonon_energy_meV": 16, "coupling_weighted_root_mean_square_phonon_energy_meV": 19, "lambda_times_mean_square_phonon_energy_meV2": 120, "phonon_energy_below_which_half_of_lambda_lies_meV": 17, "highest_phonon_energy_meV": 33}, "ground_state": {"method": "r²SCAN", "program": "dft", "energy_above_hull_meV_per_atom": 14, "magnetic_order": "none"}, "notes_on_the_results": {"notes": ["With an eighth of the points on the mesh for the Fermi surface, λ comes out within 1%. The full mesh's density of states is within 3% of the converged one. The phonons' own mesh wasn't refined. The phonons were calculated directly at none of the wavevectors that would double the primitive cell, so an instability there could be missed."]}, "run_times": {"this_property": ["r²SCAN single point, 2 runs (6 atoms): 4 s (120 k-points) and 26 s (1,120 k-points) on 4 vCPUs (Intel Xeon 6975P-C).", "r²SCAN relaxation (6 atoms, 480 k-points, 4 steps): 21 s on 4 vCPUs (Intel Xeon Platinum 8124M).", "r²SCAN DFPT electron–phonon coupling with its ground state, Boltzmann resistivity and Eliashberg equations (6 atoms, 9×9×9 k-mesh, 3×3×3 q-mesh, 22×22×22 fine k- and q-mesh): 19 min on 60 vCPUs (Intel Xeon).", "Together these used 20 vCPU-hours."]}}